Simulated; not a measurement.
{"formula": "NdOs4As12", "space_group": "Im-3", "property": "Bader charges", "method": {"name": "r²SCAN, with Bader's analysis of the density", "program": "our DFT code", "known_error": "In our tests on ten compounds of lanthanides with 4f in the core, our DFT code's charge on the lanthanide was 0.03 to 0.08 e higher than VASP's, and no other element's differed by more."}, "notes": ["A Bader charge is not an oxidation state: in a salt it's usually smaller, and in an alloy it also counts how the atoms share the space.", "Our own script averages the atoms' charges, and gives any maximum of the density on a bond between two like atoms of a non-metal or metalloid to those atoms.", "Electrons between the atoms, as in an electride, count as an atom's unless the density has a maximum there.", "The values leave out spin–orbit coupling.", "The remaining notes are on the crystal's structure and ground state.", "Nd is calculated as trivalent, with its 4f electrons held in the core, so their moment and levels are left out. Its PAW file is pslibrary's, regenerated with an added f projector that was set by agreement with VASP.", "The ground state's values with spin–orbit coupling are our DFT code's without it, plus the changes that VASP finds in r²SCAN, since our DFT code can't add it with our PAW files that hold 4f electrons in the core."], "structure": {"cell": {"a": 8.567}, "sites": [["Nd", "2a", 0, 0, 0], ["Os", "8c", 0.25, 0.25, 0.25], ["As", "24g", 0, 0.1488, 0.3483]], "relaxed_in": "r²SCAN", "starting_structure": "a calculated one from the Materials Project"}, "values": {"mean_charges_e": {"Nd": 1.75, "Os": -0.13, "As": -0.1}, "mean_basin_volumes_Å3": {"Nd": 19.4, "Os": 18.2, "As": 18.5}}, "ground_state": {"method": "r²SCAN", "program": "our DFT code", "energy_above_hull_meV_per_atom": 4, "magnetic_order_without_4f_moments": "none"}, "run_times": {"this_property": ["Our DFT code, r²SCAN single point with Bader charges (17 atoms, 256 k-points): 33 s on 4 vCPUs (AMD EPYC)."]}}